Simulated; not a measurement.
{"formula": "La2Pd4Al3Sn", "space_group": "P-4m2", "property": "plasma frequency and Fermi velocity", "method": {"name": "r²SCAN", "program": "The DFT code and BoltzTraP2 26.3.1", "known_error": "In our tests on 28 metals, its plasma frequencies missed the measured ones by 13% in the median and were mostly too high, most of all in the magnets Fe and FeSn, at 1.7 and 2.6 times the measured."}, "notes": ["BoltzTraP2 interpolated the bands from 252 irreducible k-points. The sums over the Fermi surface are at 300 K, without spin–orbit coupling. The plasma frequency is Drude's, unscreened. All electrons are taken to have one mean free path λ, which isn't calculated. Correlations that make electrons heavier are left out."], "values": {"plasma_frequency_eV": 4.14, "rms_fermi_velocity_1e5_m_per_s": 4.68, "resistivity_times_mean_free_path_1e-16_ohm_m2": 14.5, "lowest_plasma_frequency_eV": 2.9, "highest_plasma_frequency_eV": 4.64, "resistivity_times_mean_free_path_along_best_axis_1e-16_ohm_m2": 11.3, "resistivity_times_mean_free_path_along_worst_axis_1e-16_ohm_m2": 33.5}, "structure": {"cell": {"a": 4.479, "c": 10.191}, "sites": [["La", "2g", 0, 0.5, 0.2438], ["Pd", "1a", 0, 0, 0], ["Pd", "1b", 0.5, 0.5, 0], ["Pd", "2g", 0, 0.5, 0.6407], ["Al", "1c", 0.5, 0.5, 0.5], ["Al", "2g", 0, 0.5, 0.8851], ["Sn", "1d", 0, 0, 0.5]], "relaxed_in": "r²SCAN", "starting_structure": "a calculated one from the Alexandria database"}, "ground_state": {"method": "r²SCAN", "program": "dft", "energy_above_hull_meV_per_atom": 44, "magnetic_order": "none"}, "notes_on_the_results": {"notes": ["The plasma frequency is 4.64 eV in the ab plane and 2.90 along c, with a root mean square of 4.14. On their own k-mesh, these sums have 0.61 states per eV and atom at the Fermi level.", "The resistivity times λ is 11.3 × 10⁻¹⁶ Ω m² in the ab plane and 33.5 along c, with a harmonic mean of 14.5."]}, "run_times": {"this_property": ["r²SCAN single point with band energies (10 atoms, 216 k-points, bands at 50 k-points): 20 s on 4 vCPUs (AMD EPYC).", "r²SCAN single point with band energies, 4 runs (10 atoms, 216 k-points): from 15 s (bands at 115 k-points) to 31 s (bands at 320 k-points) on 16 vCPUs (AMD EPYC), summing to 93 s.", "BoltzTraP2, band interpolation and Boltzmann transport, 3 runs (10 atoms, 8 bands): from 5 s (50 irreducible k-points) to 8 s (252 irreducible k-points) on 4 vCPUs (AMD EPYC), summing to 20 s.", "Together these used 27 vCPU-minutes."]}}